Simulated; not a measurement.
{"subject": "Diffusion of one Ir adatom on bare monoclinic ZrO₂(-111)", "series": ["Adatoms on bare monoclinic ZrO₂(-111), in which the adatom changes", "Ir adatoms on bare faces of compounds and semiconductors, in which the substrate changes"], "substrate": "The cell has Zr₃₆O₇₂ and one adatom, in 11.97 × 12.18 Å at 114°, and is 24.3 Å high. The slab was cut from the bulk crystal, with 3 trilayers, of which the lowest is held. Its back is bare. Its lattice constants are r²SCAN+rVV10's. The clean slab was relaxed in each semilocal method, also from one random shake, which found nothing lower by over 0.02 eV.", "method": {"r²SCAN+rVV10": "Plane-wave PAW in the DFT code, with a cutoff of 570 eV (the middle of a smooth one), 2 × 2 k-points centred on Γ, Gaussian smearing of 0.01 eV extrapolated to zero, and a dipole correction. Spin is collinear, with a free moment. Each site and saddle is converged to 0.03 eV/Å on DFT's own forces, and each saddle's DFT curvature along its path is negative or nearly zero, unless a doubt says otherwise. Forces had an SCF tolerance of 1e-6 eV an atom, which is looser than the default. Each energy had the default, and the program's search for lower electronic states.", "rev-vdW-DF2": "Converged in the same way in the same cell, with a cutoff of 510 eV. Its points began at r²SCAN+rVV10's, and it had no search of its own for other sites or paths.", "PBEsol": "Converged in the same way in the same cell, with a cutoff of 510 eV. Its points began at r²SCAN+rVV10's, and it had no search of its own for other sites or paths.", "HSE06+D3(BJ)": "Single points on r²SCAN+rVV10's structures, at 510 eV, with the search for lower electronic states. D3 has its published weights, under which its coefficients can jump along a path, so the barriers are HSE06's without it. Only each route's highest saddle was repeated.", "search": "The learned potential PET-MAD-S v1.6.0, corrected to this case's 347 r²SCAN+rVV10 points, proposed the structures. From 30 unlike places it found 25 sites and traced 74 paths between sites. Exchange with the surface's atoms isn't covered. Every energy here is DFT's, but which sites a saddle joins, and the stability of each point in other directions, rest on that corrected potential. Routes that stop at a minimum beneath the surface weren't sought.", "left_out": "The energies have no zero-point or thermal part, and no spin–orbit coupling. The cell is neutral, and the surface has no defects but those named."}, "known_errors": ["Against 87 measured barriers on flat faces, mostly of metals, r²SCAN+rVV10's median error is 26% (0.08 eV), more often too high than too low, which misses our mark of 20%. Between cases that share an adatom or a substrate and differ by over 0.1 eV, it has the right order in 169 of 186 pairs, with a mean error of 47% of the mean difference. The measurements have errors too, and those of different laboratories sometimes differ severalfold. Only 9 of them aren't on metals (Ge(001), Si(001), TiO2(110), graphene), and there the median error is 31% (0.09 eV), or 26% in PBEsol.", "Against 26 measured adsorption energies of metal atoms, nearly all on metals, r²SCAN+rVV10's median error is 26% (0.53 eV; always guessing the measured median gives 15%), and it binds too strongly in 21. That misses our mark of 10%.", "A harder search from other starts, begun on another potential, was made for 19 random cases of this sort (4 slower ones, on the less symmetric faces above all, had not ended, and may do worse). It changed 1 of 18 barriers by over 0.03 eV (+0.12 eV), and 3 more had a value in only one of the searches. Rearranged structures are only met by chance, and it met one over 0.1 eV below the usual search's lowest in 4 of those cases. In one its lowest site was 0.1 eV (3%) lower.", "Thicker or wider slabs of this sort weren't tried with an adatom."], "meanings": "An adsorption energy is from the clean slab and the free atom, and is negative where the atom binds. A barrier for hopping is the highest saddle on the lowest route that was found from the adatom's lowest site to a copy of it, less that site's energy. A structure counts as rearranged, and not as a site, if an atom of the slab has left its place, or if the adatom lies over 2 Å below where it would touch the slab from above (by covalent radii).", "doubts": ["Some of these results are doubtful; see the notes after them."], "energies_eV": {"barrier for hopping, in any other direction": {"r²SCAN+rVV10": 0.979, "rev-vdW-DF2": 1.012, "PBEsol": 1.246, "HSE06": 0.835}, "adsorption energy": {"r²SCAN+rVV10": -3.112, "rev-vdW-DF2": -3.3, "PBEsol": -3.796, "HSE06+D3(BJ)": -2.829}, "adsorption energy in the rearranged structure": {"r²SCAN+rVV10": -4.141}}, "not_found": ["The barrier for hopping in the easiest direction isn't given in r²SCAN+rVV10, rev-vdW-DF2, PBEsol and HSE06, as r²SCAN+rVV10's lowest route runs below the site from which it starts, by 0.72 eV on the corrected potential, so the atom may be trapped on the way. That route's top lies 0.97, 0.99, 1.23 and 0.65 eV above the site."], "agreement_between_methods": ["The adsorption energy spans 0.967 eV among these 4 methods, or 30% of their mean size.", "They agree on the sign of each energy that more than one of them gives."], "routes_in_r²SCAN+rVV10": {"barrier for hopping, in any other direction": "On the corrected potential the route has 20 moves, of 1.0, 0.9, 1.1, 0.4, 0.8, 0.8, 1.1, 0.4, 1.6, 1.2, 0.2, 0.1, 2.0, 2.0, 0.8, 0.8, 0.4, 1.1, 0.9 and 1.0 Å, and advances by (0.7, 7.4) Å. A move of under 0.3 Å is the surface's own rearrangement, such as a dimer's flip."}, "sites_and_saddles_in_r²SCAN+rVV10": {"lowest site": {"nearest_neighbours_A": "1 O at 2.07, 1 O at 2.22, 1 O at 2.25, 1 Zr at 2.59, 1 Zr at 2.68, 1 Zr at 2.81", "height_over_the_clean_slab's_outermost_atom_A": 0.27, "most_displaced_atom_of_the_slab": "O, by 0.85 Å", "adatom's_Bader_charge_e": 0.01, "adatom's_Hirshfeld_moment_muB": 0.85, "cell's_moment_muB": 1.0, "highest_filled_and_lowest_empty_level_at_the_sampled_k_points_from_the_vacuum_eV": {"r²SCAN+rVV10": [-4.94, -3.0], "HSE06+D3(BJ)": [-5.4, -2.47]}, "atoms_around_the_adatom_A": "Ir 0.00 0.00 0.00; O 0.07 2.06 -0.21; O -0.52 -2.06 -0.64; O -0.12 -0.06 -2.24; Zr -2.03 -0.67 -1.46; Zr 1.30 1.47 -1.82; Zr 1.21 -1.90 -1.67; O -2.67 1.40 -0.83; O 2.45 -0.37 -2.44; O 3.14 1.42 -0.74; Zr -1.42 3.21 -1.19; O -0.39 2.65 -2.78; O -3.13 -2.37 -0.83; O 3.12 -2.38 -0.85"}, "saddle of the hop in the easiest direction, whose barrier isn't given": {"energy_over_the_lowest_site_eV": 0.974, "nearest_neighbours_A": "1 O at 1.85, 1 Zr at 2.70", "height_over_the_clean_slab's_outermost_atom_A": 1.36, "most_displaced_atom_of_the_slab": "O, by 0.53 Å", "adatom's_Bader_charge_e": -0.09, "adatom's_Hirshfeld_moment_muB": 0.9, "cell's_moment_muB": 1.0, "highest_filled_and_lowest_empty_level_at_the_sampled_k_points_from_the_vacuum_eV": {"r²SCAN+rVV10": [-4.81, -3.72], "HSE06+D3(BJ)": [-5.35, -2.95]}, "adatom's_rough_share_of_the_motion_along_the_path": 0.9, "atoms_around_the_adatom_A": "Ir 0.00 0.00 0.00; O 0.27 -1.27 -1.32; Zr -1.48 -0.38 -2.23; O -0.26 1.19 -2.79; O -2.60 1.53 -1.81; Zr 1.74 1.76 -2.75; Zr 1.25 -2.22 -2.90; O 2.20 -0.24 -3.32; O -2.66 -2.33 -1.89; O -0.53 -1.39 -3.79; Zr -1.40 3.01 -2.56"}, "saddle of the hop in another direction": {"energy_over_the_lowest_site_eV": 0.979, "nearest_neighbours_A": "1 O at 1.99, 1 O at 2.31, 1 Zr at 2.59", "height_over_the_clean_slab's_outermost_atom_A": 0.81, "most_displaced_atom_of_the_slab": "O, by 0.59 Å", "adatom's_Bader_charge_e": -0.02, "adatom's_Hirshfeld_moment_muB": 0.86, "cell's_moment_muB": 1.0, "highest_filled_and_lowest_empty_level_at_the_sampled_k_points_from_the_vacuum_eV": {"r²SCAN+rVV10": [-5.04, -3.56], "HSE06+D3(BJ)": [-5.63, -3.07]}, "adatom's_rough_share_of_the_motion_along_the_path": 0.72, "atoms_around_the_adatom_A": "Ir 0.00 0.00 0.00; O 1.47 0.74 -1.11; O -1.59 1.48 -0.78; Zr -0.48 0.82 -2.41; O -1.80 -0.76 -2.53; O 0.75 -1.00 -3.00; Zr 2.57 -1.19 -1.64; Zr -0.51 -2.52 -2.16; O 1.44 -3.06 -1.40; O 0.59 2.73 -2.75; Zr 2.66 2.34 -1.98; O -2.40 -3.04 -1.60"}, "other site 1": {"energy_over_the_lowest_site_eV": 0.097, "nearest_neighbours_A": "1 O at 2.04, 1 O at 2.12, 1 Zr at 2.55, 1 O at 2.68, 1 Zr at 2.89", "height_over_the_clean_slab's_outermost_atom_A": 0.54, "most_displaced_atom_of_the_slab": "O, by 0.45 Å", "adatom's_Bader_charge_e": 0.06, "adatom's_Hirshfeld_moment_muB": 0.87, "cell's_moment_muB": 1.0, "highest_filled_and_lowest_empty_level_at_the_sampled_k_points_from_the_vacuum_eV": {"r²SCAN+rVV10": [-5.02, -3.58]}, "atoms_around_the_adatom_A": "Ir 0.00 0.00 0.00; O -1.64 -1.12 -0.45; O 1.57 1.14 -0.86; Zr -0.30 1.64 -1.93; O 0.24 -0.37 -2.65; Zr 2.23 -0.85 -1.63; O 1.09 -2.52 -1.04; Zr -0.74 -2.29 -2.03; O -2.30 1.09 -1.88; Zr -3.47 -0.53 -1.45; O -1.40 3.45 -1.61; O -2.56 -1.49 -2.95"}, "other site 2": {"energy_over_the_lowest_site_eV": 0.273, "nearest_neighbours_A": "1 O at 1.98, 1 O at 2.18, 1 Zr at 2.64, 1 Zr at 2.82", "height_over_the_clean_slab's_outermost_atom_A": 0.6, "most_displaced_atom_of_the_slab": "O, by 0.39 Å", "adatom's_Bader_charge_e": -0.05, "adatom's_Hirshfeld_moment_muB": 0.74, "cell's_moment_muB": 1.0, "highest_filled_and_lowest_empty_level_at_the_sampled_k_points_from_the_vacuum_eV": {"r²SCAN+rVV10": [-5.0, -3.5]}, "atoms_around_the_adatom_A": "Ir 0.00 0.00 0.00; O -0.53 0.22 -1.90; O -0.17 -2.10 -0.56; Zr 1.52 0.85 -1.98; Zr -1.89 -1.45 -1.52; O -2.92 0.48 -1.08; Zr -1.71 2.08 -1.73; O 0.30 2.65 -1.85; O 1.90 -1.17 -2.56; O 3.45 0.42 -1.18; Zr 0.89 -3.09 -2.06; O -0.89 -2.30 -3.05"}, "rearranged structure": {"energy_over_the_lowest_site_eV": -1.029, "nearest_neighbours_A": "1 O at 1.90, 1 O at 2.06, 1 Zr at 2.64, 1 Zr at 2.68, 1 Zr at 3.13", "height_over_the_clean_slab's_outermost_atom_A": 0.44, "most_displaced_atom_of_the_slab": "O, by 1.69 Å, with its neighbours 1 Ir at 1.90, 1 Zr at 1.97 Å", "adatom's_Bader_charge_e": -0.02, "adatom's_Hirshfeld_moment_muB": 0.76, "cell's_moment_muB": 1.0, "highest_filled_and_lowest_empty_level_at_the_sampled_k_points_from_the_vacuum_eV": {"r²SCAN+rVV10": [-4.96, -4.01]}, "atoms_around_the_adatom_A": "Ir 0.00 0.00 0.00; O -1.89 0.10 0.11; O 1.88 0.69 -0.47; Zr 0.64 2.09 -1.49; Zr 0.07 -2.18 -1.56; Zr -2.61 0.39 -1.70; O 2.07 -1.56 -1.86; O -1.23 1.88 -2.50; O -1.94 -1.56 -2.30; O 1.67 1.28 -3.00; Zr 3.26 0.11 -1.95; O -1.18 -3.72 -0.88; O -0.50 3.86 -0.94"}}, "clean_surface": {"band_edges_on_a_Γ_centred_2x2_mesh_from_the_vacuum_eV": {"r²SCAN+rVV10": [-6.85, -2.73], "HSE06+D3(BJ)": [-7.54, -2.34]}, "the_same_at_the_k_points_of_the_adatom's_runs,_which_can_miss_the_edges": {"r²SCAN+rVV10": [-6.85, -2.73], "HSE06+D3(BJ)": [-7.54, -2.34]}}, "free_atom": {"moment_muB": {"r²SCAN+rVV10": 3.0, "rev-vdW-DF2": 3.0, "PBEsol": 3.0, "HSE06+D3(BJ)": 3.0}}, "notes_on_the_results": {"doubts": ["The search in r²SCAN+rVV10 ended with a site or path that DFT hadn't converged and that might change a barrier.", "r²SCAN+rVV10 converged on a lower minimum than the one given, which the search's last paths don't include, so it may have missed a lower site.", "The search met a structure in which the atom has gone beneath the surface, or displaced or reacted with its atoms, and which is 1.03 eV lower in r²SCAN+rVV10. So any barriers are those of a metastable adatom, and the barrier to that structure, which wasn't calculated, may be lower.", "In r²SCAN+rVV10 a path between sites that is lower than the hop leads down into a rearranged structure, on the corrected potential. It wasn't counted as a hop, so the atom may well sink or react before it hops, and no rates are given.", "At the lowest site the atom lies within the top layers, with six or more of their atoms around it, so it is no ordinary adatom."]}, "run_times": ["r²SCAN+rVV10 relaxation of a clean slab (108 atoms): 218 s on 16 vCPUs (AMD EPYC).", "search for sites and paths on the learned potential PET-MAD-S v1.6.0 (109 atoms): 6,148 s on 16 vCPUs (Intel Xeon).", "r²SCAN+rVV10 single points that steer the search in the DFT code, 32 runs (109 atoms): 299 to 1,657 s each on 16 vCPUs (AMD EPYC, AMD EPYC 9755, Intel Xeon, Intel Xeon 6975P-C, Intel Xeon Platinum 8175M, Intel Xeon Platinum 8259CL).", "search for sites and paths on the learned potential PET-MAD-S v1.6.0, corrected to the DFT points so far, 10 runs (109 atoms): 11,263 to 19,234 s each on 16 vCPUs (AMD EPYC, Intel Xeon).", "r²SCAN+rVV10 points that settle a minimum, and its search for lower states, in the DFT code, 4 runs (109 atoms): 1,650 to 3,337 s each on 16 vCPUs (AMD EPYC, Intel Xeon).", "r²SCAN+rVV10 points that settle a saddle, and its search for lower states, in the DFT code, 8 runs (109 atoms): 960 to 9,499 s each on 16 vCPUs (AMD EPYC, Intel Xeon).", "r²SCAN+rVV10 single points that steer the search in the DFT code, 13 runs (109 atoms): 15 to 34 s each on one H100.", "r²SCAN+rVV10 points that settle a minimum, and its search for lower states, in the DFT code, 7 runs (109 atoms): 42 to 160 s each on one H100.", "r²SCAN+rVV10 points that settle a saddle, and its search for lower states, in the DFT code, 14 runs (109 atoms): 66 to 181 s each on one H100.", "r²SCAN+rVV10 single point of a clean slab, with the search for lower states, in the DFT code (108 atoms): 150 s on 16 vCPUs (AMD EPYC).", "r²SCAN+rVV10 states of a free atom in the DFT code (1 atoms): 242 s on 8 vCPUs (AMD EPYC).", "r²SCAN+rVV10 single point of a clean slab, for its band edges, in the DFT code (108 atoms): 8 s on one H200.", "r²SCAN+rVV10 single points for the adatom's vibrations in the DFT code, 3 runs (109 atoms): 32 to 43 s each on one H100.", "rev-vdW-DF2 relaxation of a clean slab, 2 runs (108 atoms): 67 to 206 s each on 16 vCPUs (AMD EPYC).", "rev-vdW-DF2 single point of a clean slab, with the search for lower states, in the DFT code (108 atoms): 173 s on 16 vCPUs (AMD EPYC).", "rev-vdW-DF2 states of a free atom in the DFT code (1 atoms): 81 s on 8 vCPUs (AMD EPYC).", "rev-vdW-DF2 points that settle a saddle, and its search for lower states, in the DFT code, 4 runs (109 atoms): 43 to 98 s each on one H100.", "rev-vdW-DF2 points that settle a minimum, and its search for lower states, in the DFT code, 3 runs (109 atoms): 55 to 84 s each on one H100.", "PBEsol relaxation of a clean slab, 2 runs (108 atoms): 64 to 181 s each on 16 vCPUs (AMD EPYC).", "PBEsol single point of a clean slab, with the search for lower states, in the DFT code (108 atoms): 227 s on 16 vCPUs (Intel Xeon).", "PBEsol states of a free atom in the DFT code (1 atoms): 33 s on 8 vCPUs (AMD EPYC).", "PBEsol points that settle a saddle, and its search for lower states, in the DFT code, 4 runs (109 atoms): 39 to 120 s each on one H100.", "PBEsol points that settle a minimum, and its search for lower states, in the DFT code, 3 runs (109 atoms): 57 to 63 s each on one H100.", "HSE06+D3(BJ) single point of a clean slab, with the search for lower states, in the DFT code (108 atoms): 49 s on one H200.", "HSE06+D3(BJ) states of a free atom in the DFT code (1 atoms): 86 s on 8 vCPUs (AMD EPYC).", "HSE06+D3(BJ) single point of a clean slab, for its band edges, in the DFT code (108 atoms): 12 s on one H200.", "HSE06+D3(BJ) single points, with the search for lower states, in the DFT code (109 atoms): 212 s on one H100."]}